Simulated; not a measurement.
{"material": "amorphous Co₈₂B₁₈", "nominal_atomic_percent": {"B": 18.0, "Co": 82.0}, "how_its_cells_were_made": "The learned potential PET-OMat-S 1.0 cooled 4 melts of about 100 atoms (starting temperature 2500 to 2700 K) at 69 to 75 K/ps, with its pressure corrected to DFT's, to 45% of their starting temperature, and then to 300 K in a few ps. VASP, in r²SCAN at one k-point, with collinear spin from a ferromagnetic start, then relaxed each glass's atoms and volume at 0 K. So fast a quench leaves more disorder than a real glass has, and the composition may really crystallise or unmix.", "cell": "Number 1 of 4. One cell's values scatter about the glass's.", "atoms_in_the_cell": {"B": 18, "Co": 82}, "structure": {"method": "A learned potential's quench, relaxed in r²SCAN by VASP.", "cubic_cell_side_angstrom": 9.969, "positions_angstrom": {"B": [[3.95, 6.92, 7.08], [1.7, 9.23, 1.33], [2.08, 5.54, 1.95], [5.05, 8.87, 9.59], [9.29, 6.32, 3.69], [8.51, 3.65, 1.23], [1.64, 2.51, 0.91], [9.8, 4.72, 8.97], [1.12, 2.74, 6.73], [0.15, 1.94, 8.06], [7.1, 1.41, 4.42], [9.4, 8.04, 3.34], [3.8, 5.75, 1.51], [8.18, 8.27, 8.03], [6.26, 8.19, 5.56], [1.77, 9.07, 8.33], [4.67, 3.03, 0.16], [8.89, 7.73, 6.39]], "Co": [[3.86, 2.28, 4.11], [4.49, 4.32, 6.07], [7.93, 0.94, 0.81], [3.46, 1.68, 1.72], [3.24, 1.97, 9.29], [5.78, 3.7, 4.23], [5.5, 5.73, 2.87], [5.35, 1.05, 0.32], [3.93, 7.14, 9.16], [7.69, 9.45, 6.45], [1.69, 3.18, 2.96], [5.63, 0.99, 2.81], [3.52, 4.65, 3.39], [1.9, 7.17, 7.53], [9.49, 6.53, 8.02], [7.53, 4.79, 8.76], [2.0, 9.04, 5.73], [1.4, 3.34, 8.8], [9.41, 1.33, 6.31], [6.72, 7.08, 9.45], [2.62, 7.45, 1.22], [0.93, 0.85, 0.03], [5.04, 0.82, 7.93], [6.85, 4.39, 6.51], [9.04, 5.42, 5.64], [0.22, 3.4, 4.98], [1.15, 5.0, 6.93], [5.66, 8.21, 7.51], [9.28, 1.49, 3.85], [6.84, 9.68, 8.91], [5.75, 0.07, 5.01], [3.0, 4.01, 0.84], [7.32, 6.69, 6.91], [7.43, 2.59, 2.67], [9.68, 9.43, 1.94], [0.84, 8.16, 9.76], [1.24, 5.47, 3.86], [5.29, 3.28, 8.24], [4.19, 8.21, 5.42], [6.79, 2.99, 0.21], [3.57, 7.11, 3.38], [0.38, 6.76, 1.96], [5.16, 7.25, 1.23], [0.56, 7.2, 5.37], [5.75, 2.16, 6.06], [9.76, 2.11, 1.76], [8.58, 8.39, 0.11], [9.01, 0.38, 8.62], [6.52, 9.12, 1.3], [3.26, 2.66, 7.06], [5.73, 8.16, 3.47], [9.71, 9.41, 4.81], [3.06, 9.64, 9.75], [7.13, 5.05, 1.44], [9.2, 3.68, 7.27], [3.51, 9.85, 3.84], [0.13, 8.91, 7.28], [7.68, 9.69, 3.36], [1.56, 8.43, 3.38], [3.54, 8.97, 7.56], [1.56, 0.76, 2.68], [7.42, 5.29, 4.0], [7.94, 7.56, 4.68], [5.16, 3.35, 2.06], [7.95, 3.05, 5.11], [9.26, 4.32, 3.02], [1.62, 1.4, 5.02], [3.74, 0.7, 6.0], [2.89, 6.14, 5.5], [1.55, 5.89, 9.6], [5.16, 5.03, 0.13], [4.12, 9.26, 1.77], [8.92, 6.05, 0.31], [9.08, 2.78, 9.52], [3.23, 5.0, 8.13], [5.44, 5.72, 7.85], [0.54, 4.29, 1.0], [1.74, 0.89, 7.53], [7.4, 2.09, 7.82], [7.77, 7.25, 2.2], [5.54, 6.25, 5.26], [2.4, 3.81, 5.25]]}}, "density": {"method": "The volume that VASP's r²SCAN gave after the learned potential's quench.", "known_error": "Against 31 measured amorphous metals it was 3% high on average, and its root-mean-square error in a change was 9%.", "g_per_cm3": 8.43}}